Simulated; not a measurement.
{"formula": "Al2O3", "crystal": "Al2O3", "space_group": "R-3c", "property": "how much a point defect lowers the lattice thermal conductivity", "of": {"defect": "Ni on Al's site", "site": "12c (0, 0, 0.1482)", "charge": -1, "unpaired_electrons": 2, "guest's_distance_from_that_site_in_r²SCAN_Å": 0.02, "masses_amu": {"Ni": 58.7, "Al": 27.0}, "1e20_per_cm3_as_percent_of_the_atoms": 0.085}, "series": ["Defects on Al's site in Al2O3, at a charge of −1, as scatterers of heat", "Ni on Al's site in Al2O3, at each charge, as a scatterer of heat", "Ni on Al's site in different crystals, at a charge of −1, as a scatterer of heat"], "method": {"programs": "VASP 6.6.1 for the forces, phono3py 4.13 for three-phonon scattering and the Boltzmann equation, FourPhonon 1.3 for four-phonon scattering, and our own scripts for the sum over the three lowest branches, isotope scattering (by Tamura's formula), relaxations, force constants and T-matrix", "steps": ["The defect's spin and starting structure were taken from a separate search of ours in VASP, among several structures.", "It was relaxed in r²SCAN in supercells of 80 and 160 sites, and from r²SCAN's structure in HSE06 and in PBEsol in 80, each at that method's own lattice constants, in a uniform background charge, with its spin held. Its distances and stretching constants are given for the large supercell in r²SCAN, and for the small one in the other two. ", "In each of those, force constants were calculated for the guest and its first neighbours, and for any far-moved or spin-bearing atoms and their neighbours, by moves of ±0.02 Å, with symmetry used for equivalent atoms. In r²SCAN's small supercell that was done for the nearest 11 atoms, out to about the second neighbours, and every method takes the outer ones' part from there. HSE06 and PBEsol take the change from the small supercell to the large one from r²SCAN. Further out, to about 8 Å, the change in the force constants comes from the defect's strain and the pure crystal's third-order constants.", "Each phonon's rate of scattering is the T-matrix's, which holds to all orders for one defect in an endless crystal (after Mingo and others, 2010). It's averaged over the defect's orientations, multiplied by the concentration, and added to the phonon's other rates. A rate that is given for a frequency is a weighted mean over the phonons within about 12% of it, each scaled to it as the fourth power (or within about 20% and as the square, for the pure crystal's). So near a sharp resonance it can be far from the rate at that very frequency. Mass and bonds interfere, so their separate parts don't add up to the whole. A resonance here is a frequency at which one scattering channel's phase shift rises through an odd multiple of π/2, where that channel scatters as strongly as it can. It may be sharp or very broad, and is counted only if the shift goes on by at least 0.1π before it falls back. The shifts are found with the crystal's spectrum smoothed over about 0.2% of its highest frequency, so a resonance that needs a sharper feature of that spectrum, such as a flat band's edge, isn't counted. In 200 tests on coarser grids of frequencies and wavevectors, 96% gave the same result within 3%. In the others the lowest resonance moved by up to 60%, or was found on only one grid.", "The pure crystal was relaxed in each method, at 0 K and with no thermal expansion. HSE06's was relaxed in r²SCAN with the hybrid's change in the forces and stress added, as found in a supercell of 80 atoms.", "Its harmonic force constants come from moving each atom by ±0.02 Å, in r²SCAN in a supercell of 160 atoms. HSE06's and PBEsol's are those, plus the method's own difference from r²SCAN in 80 atoms. Each supercell has one k-point, away from Γ, and a cutoff of 420 eV. The dipoles' long-range part has VASP's Born charges in PBEsol, and the electronic permittivity in r²SCAN from our DFT code. It's multiplied by 1.01 in HSE06 and 0.92 in PBEsol, as fitted to their distant force constants.", "Its third- and fourth-order constants were fitted to the forces in small, randomly shaken supercells, in r²SCAN and in PBEsol. HSE06 has no fit of its own. It takes r²SCAN's, with the third order multiplied by 0.99, the ratio of the two methods' cubic forces in one shaken supercell.", "The conductivity is the lattice's alone, with three-phonon, four-phonon and natural isotope scattering, and is a mean over directions unless one is named. Relaxation times were summed over a mesh of 2,535 wavevectors, except in the three lowest branches, which our own script summed over 6,000 distinct ones that crowd towards Γ. There the three- and four-phonon rates are interpolated, with the three-phonon ones near Γ calculated on meshes two and four times as fine. For longer waves than were calculated, both are taken to fall as the square of the frequency. What the full solution of the Boltzmann equation adds to the relaxation times' result was taken from a mesh of 441 wavevectors, and the tunnelling between branches was added."], "known_error": "This method missed our pass mark against measurements at 300 K. For 11 impurities that give few free carriers, r²SCAN's added thermal resistivity is typically off by a factor of 1.6, either way, where the mark was 1.5. The worst three are off by 2.5 to 3, and the conductivity itself typically by 22%. Of 21 pairs of their samples that differ clearly, 15 are in the right order. A twelfth impurity gave no result. No oxide is in that check. It's much worse for dopants that give free carriers. For five in Si, 3C-SiC and GaN, the measured added resistivity is typically four times r²SCAN's, and can be far more, probably because the carriers' own scattering is left out. So these values aren't those of a crystal with that many free carriers. The change in the force constants is cut off beyond the nearest atoms, in every method alike. Against r²SCAN's own forces for a frozen sound wave, on ten dopants, that put the bonds' part of the scattering off by about 10% in the middle of the acoustic band, and by a typical factor of 1.5 (2.7 at worst) at the lowest frequencies tested, either way. Against published calculations of 12 defects, r²SCAN's added resistivity is within 40% for nine. For three shallow dopants it's about two to four times smaller than theirs, which we haven't explained."}, "results": {"r²SCAN": {"mean_conductivity_at_300_K_without_free_carriers_W_per_m_K": {"pure": 38.8, "1e17 per cm³": 38.8, "1e18 per cm³": 38.8, "1e19 per cm³": 38.1, "1e20 per cm³": 33.2, "1e21 per cm³": 21.0}, "defects_per_cm3_that_lower_it_by": {"a tenth": 6.2e+19, "half": "over 1e21"}, "with_1e20_defects_per_cm3": {"fall_at_300_K_percent": 14, "added_thermal_resistivity_at_300_K_m_K_per_kW": 4.3, "conductivity_at_300_K_with_part_of_the_scattering_W_per_m_K": {"the change of mass alone": 35.4, "the change of the bonds alone": 36.9}, "other_conductivities_W_per_m_K": {"across c, at 300 K": {"pure": 38.9, "with_defects": 33.5}, "along c, at 300 K": {"pure": 38.7, "with_defects": 32.7}, "at 200 K": {"pure": 76.0, "with_defects": 58.8}, "at 400 K": {"pure": 26.5, "with_defects": 23.8}, "at 600 K": {"pure": 16.7, "with_defects": 15.7}, "with boundaries that limit free paths to 20 nm, at 300 K": {"pure": 13.3, "with_defects": 11.8}, "with boundaries that limit free paths to 100 nm, at 300 K": {"pure": 22.5, "with_defects": 18.9}, "with boundaries that limit free paths to 1000 nm, at 300 K": {"pure": 32.2, "with_defects": 27.0}}, "below_which_half_of_the_heat_is_carried_by_relaxation_times_at_300_K": {"frequency_THz": {"pure": 5.1}, "free_path_nm": {"pure": 53}}, "mean_scattering_rates_of_phonons_at_300_K_per_ns": {"2 THz": {"by_the_defects": 0.19, "by_their_mass_alone": 0.11, "by_their_bonds_alone": 0.065, "in_the_pure_crystal": 33}, "3 THz": {"by_the_defects": 1.3, "by_their_mass_alone": 0.68, "by_their_bonds_alone": 0.34, "in_the_pure_crystal": 75}, "4 THz": {"by_the_defects": 5.9, "by_their_mass_alone": 3.0, "by_their_bonds_alone": 1.2, "in_the_pure_crystal": 130}, "6 THz": {"by_the_defects": 100, "by_their_mass_alone": 52, "by_their_bonds_alone": 9.0, "in_the_pure_crystal": 260}, "8 THz": {"by_the_defects": 100, "by_their_mass_alone": 78, "by_their_bonds_alone": 26, "in_the_pure_crystal": 360}, "12 THz": {"by_the_defects": 94, "by_their_mass_alone": 35, "by_their_bonds_alone": 74, "in_the_pure_crystal": 350}}}, "lowest_resonance": {"frequency_THz": 7.4}, "the_guest's_neighbours": [{"to": "3 O", "distance_Å": 1.97, "stretching_constant_eV_per_Å2": 6.9}, {"to": "3 O", "distance_Å": 2.07, "stretching_constant_eV_per_Å2": 3.2}], "Al's_neighbours_in_the_pure_crystal": [{"to": "3 O", "distance_Å": 1.85, "stretching_constant_eV_per_Å2": 6.7}, {"to": "3 O", "distance_Å": 1.97, "stretching_constant_eV_per_Å2": 1.5}], "principal_stiffnesses_against_moving_that_atom_alone_eV_per_Å2": {"Ni": [15.9, 19.3, 19.3], "Al in the pure crystal": [20.3, 23.0, 23.0]}}, "HSE06": {"mean_conductivity_at_300_K_without_free_carriers_W_per_m_K": {"pure": 36.7, "1e17 per cm³": 36.7, "1e18 per cm³": 36.6, "1e19 per cm³": 36.0, "1e20 per cm³": 31.8, "1e21 per cm³": 20.5}, "defects_per_cm3_that_lower_it_by": {"a tenth": 6.9e+19, "half": "over 1e21"}, "with_1e20_defects_per_cm3": {"fall_at_300_K_percent": 13, "added_thermal_resistivity_at_300_K_m_K_per_kW": 4.1, "conductivity_at_300_K_with_part_of_the_scattering_W_per_m_K": {"the change of mass alone": 33.6, "the change of the bonds alone": 35.1}, "other_conductivities_W_per_m_K": {"across c, at 300 K": {"pure": 36.7, "with_defects": 32.1}, "along c, at 300 K": {"pure": 36.6, "with_defects": 31.4}, "at 200 K": {"pure": 71.3, "with_defects": 56.3}, "at 400 K": {"pure": 25.2, "with_defects": 22.8}, "at 600 K": {"pure": 15.9, "with_defects": 15.0}, "with boundaries that limit free paths to 20 nm, at 300 K": {"pure": 12.9, "with_defects": 11.5}, "with boundaries that limit free paths to 100 nm, at 300 K": {"pure": 21.5, "with_defects": 18.3}, "with boundaries that limit free paths to 1000 nm, at 300 K": {"pure": 30.5, "with_defects": 25.9}}, "below_which_half_of_the_heat_is_carried_by_relaxation_times_at_300_K": {"frequency_THz": {"pure": 5.1}, "free_path_nm": {"pure": 51}}, "mean_scattering_rates_of_phonons_at_300_K_per_ns": {"2 THz": {"by_the_defects": 0.19, "by_their_mass_alone": 0.11, "by_their_bonds_alone": 0.063, "in_the_pure_crystal": 35}, "3 THz": {"by_the_defects": 1.3, "by_their_mass_alone": 0.71, "by_their_bonds_alone": 0.33, "in_the_pure_crystal": 80}, "4 THz": {"by_the_defects": 6.0, "by_their_mass_alone": 3.2, "by_their_bonds_alone": 1.2, "in_the_pure_crystal": 140}, "6 THz": {"by_the_defects": 97, "by_their_mass_alone": 57, "by_their_bonds_alone": 8.6, "in_the_pure_crystal": 280}, "8 THz": {"by_the_defects": 98, "by_their_mass_alone": 75, "by_their_bonds_alone": 25, "in_the_pure_crystal": 380}, "12 THz": {"by_the_defects": 93, "by_their_mass_alone": 34, "by_their_bonds_alone": 71, "in_the_pure_crystal": 380}}}, "lowest_resonance": {"frequency_THz": 7.4}, "the_guest's_neighbours": [{"to": "3 O", "distance_Å": 1.97, "stretching_constant_eV_per_Å2": 7.0}, {"to": "3 O", "distance_Å": 2.07, "stretching_constant_eV_per_Å2": 3.3}], "Al's_neighbours_in_the_pure_crystal": [{"to": "3 O", "distance_Å": 1.85, "stretching_constant_eV_per_Å2": 6.4}, {"to": "3 O", "distance_Å": 1.97, "stretching_constant_eV_per_Å2": 1.4}], "principal_stiffnesses_against_moving_that_atom_alone_eV_per_Å2": {"Ni": [16.2, 19.5, 19.5], "Al in the pure crystal": [19.9, 22.7, 22.7]}}, "PBEsol": {"mean_conductivity_at_300_K_without_free_carriers_W_per_m_K": {"pure": 35.9, "1e17 per cm³": 35.9, "1e18 per cm³": 35.8, "1e19 per cm³": 35.2, "1e20 per cm³": 30.8, "1e21 per cm³": 19.4}, "defects_per_cm3_that_lower_it_by": {"a tenth": 6.2e+19, "half": "over 1e21"}, "with_1e20_defects_per_cm3": {"fall_at_300_K_percent": 14, "added_thermal_resistivity_at_300_K_m_K_per_kW": 4.6, "conductivity_at_300_K_with_part_of_the_scattering_W_per_m_K": {"the change of mass alone": 32.9, "the change of the bonds alone": 34.0}, "other_conductivities_W_per_m_K": {"across c, at 300 K": {"pure": 36.1, "with_defects": 31.2}, "along c, at 300 K": {"pure": 35.5, "with_defects": 29.9}, "at 200 K": {"pure": 69.5, "with_defects": 53.9}, "at 400 K": {"pure": 24.7, "with_defects": 22.2}, "at 600 K": {"pure": 15.6, "with_defects": 14.6}, "with boundaries that limit free paths to 20 nm, at 300 K": {"pure": 12.7, "with_defects": 11.2}, "with boundaries that limit free paths to 100 nm, at 300 K": {"pure": 21.2, "with_defects": 17.8}, "with boundaries that limit free paths to 1000 nm, at 300 K": {"pure": 29.9, "with_defects": 25.1}}, "below_which_half_of_the_heat_is_carried_by_relaxation_times_at_300_K": {"frequency_THz": {"pure": 5.0}, "free_path_nm": {"pure": 49}}, "mean_scattering_rates_of_phonons_at_300_K_per_ns": {"2 THz": {"by_the_defects": 0.23, "by_their_mass_alone": 0.12, "by_their_bonds_alone": 0.085, "in_the_pure_crystal": 36}, "3 THz": {"by_the_defects": 1.5, "by_their_mass_alone": 0.8, "by_their_bonds_alone": 0.46, "in_the_pure_crystal": 81}, "4 THz": {"by_the_defects": 7.6, "by_their_mass_alone": 3.7, "by_their_bonds_alone": 1.6, "in_the_pure_crystal": 140}, "6 THz": {"by_the_defects": 110, "by_their_mass_alone": 64, "by_their_bonds_alone": 13, "in_the_pure_crystal": 280}, "8 THz": {"by_the_defects": 97, "by_their_mass_alone": 70, "by_their_bonds_alone": 28, "in_the_pure_crystal": 360}, "12 THz": {"by_the_defects": 96, "by_their_mass_alone": 31, "by_their_bonds_alone": 79, "in_the_pure_crystal": 380}}}, "lowest_resonance": {"frequency_THz": 7.2}, "the_guest's_neighbours": [{"to": "3 O", "distance_Å": 1.97, "stretching_constant_eV_per_Å2": 6.5}, {"to": "3 O", "distance_Å": 2.07, "stretching_constant_eV_per_Å2": 3.2}], "Al's_neighbours_in_the_pure_crystal": [{"to": "3 O", "distance_Å": 1.86, "stretching_constant_eV_per_Å2": 6.4}, {"to": "3 O", "distance_Å": 1.97, "stretching_constant_eV_per_Å2": 1.6}], "principal_stiffnesses_against_moving_that_atom_alone_eV_per_Å2": {"Ni": [14.8, 17.9, 17.9], "Al in the pure crystal": [19.0, 21.7, 21.7]}}}, "agreement": "At 300 K, 1e20 of these defects per cm³ lower the mean conductivity by 14% in r²SCAN, 13% in HSE06 and 14% in PBEsol. So the methods agree closely on the added resistivity, whose largest value is 1.12 times the smallest. Beside that of the Al that it replaces, the guest's mean stiffness is 18% lower in r²SCAN, 15% lower in HSE06 and 19% lower in PBEsol. In every method the change of mass alone scatters more than that of the bonds. The lowest resonance is at 7.4 THz in r²SCAN, 7.4 THz in HSE06 and 7.2 THz in PBEsol.", "structure": {"host": {"cell_in_Å": {"r²SCAN": {"a": 4.754, "c": 12.98}, "HSE06": {"a": 4.751, "c": 12.973}, "PBEsol": {"a": 4.773, "c": 13.008}}, "sites_in_r²SCAN": [["Al", "12c", 0.0, 0.0, 0.1482], ["O", "18e", 0.3063, 0.0, 0.25]], "starting_structure": "a measured one from the Crystallography Open Database"}, "the_guest's_place_in_r²SCAN_as_fractions_of_the_cell": [0.0, 0.0, 0.146], "nearby_atoms_in_r²SCAN_in_Å_from_the_guest_with_x_along_a_and_y_in_the_plane_of_a_and_b": [["Ni", 0.0, 0.0, 0.0], ["O", 1.0, 1.47, -0.85], ["O", -1.77, 0.13, -0.85], ["O", 0.77, -1.6, -0.85], ["O", 1.51, 0.02, 1.42], ["O", -0.77, 1.3, 1.42], ["O", -0.74, -1.32, 1.42], ["Al", 0.0, 0.0, 2.62], ["Al", -2.35, 1.35, 0.5], ["Al", 0.0, -2.71, 0.5], ["Al", 2.35, 1.36, 0.5]]}, "notes": {"on all the methods": ["These values are for this defect alone, spread at random, with no clusters or precipitates. The higher concentrations may be far more than the crystal can dissolve.", "A charged defect comes with free carriers or with other defects that balance its charge, and their own scattering is left out, as is any heat that carriers conduct. For a shallow dopant, the free carriers can scatter more than the dopant does.", "The charge's pull on the ions is included only within the supercell. In 16 tests in r²SCAN, carrying it on to 11 Å by Coulomb's law typically raised the added resistivity by about 10% (from −4 to +21%), so it's probably a little low here, unless other charges screen that pull. The rates at the lowest frequencies typically rose by half, and at most nearly threefold, while some others fell. In 56 more tests it moved the lowest resonance by over 10% in about a tenth, and at most by a factor of two.", "Scattering by the defect's spin, or by its hopping between equivalent distortions, is left out.", "Spin–orbit coupling is left out.", "In r²SCAN, the added resistivity at 1e20 per cm³ changes by 0.31% without the finest mesh of wavevectors, by relaxation times, and by 0.69% if the second neighbours' own force constants come from the strain alone.", "One of the pure crystal's shear moduli can be found from its long waves in two ways, which elasticity requires to agree. As speeds of sound, they differ by 7% in r²SCAN, probably from errors in the supercell's most distant force constants. ", "The pure crystal's own force constants and scattering rates were calculated once beforehand, in 304 core-hours, which the runs below leave out.", "VASP prints its BRMIX warning once in a charged cell's first, rough run, since that starts from neutral atoms' density. That one is harmless."]}, "run_times": ["r²SCAN relaxation in VASP, 2 runs (80 atoms): 123 to 1,630 s each on 16 vCPUs (AMD EPYC).", "r²SCAN force constants in VASP, 2 runs (80 atoms): 801 to 2,180 s each on 16 vCPUs (AMD EPYC, Intel Xeon).", "the change in the force constants, and the supercell's stability, 4 runs: 2 to 3 s each on 4 vCPUs (AMD EPYC).", "r²SCAN relaxation in VASP (160 atoms): 2,833 s on 32 vCPUs (AMD EPYC).", "r²SCAN force constants in VASP, 3 runs (160 atoms): 918 to 1,441 s each on 32 vCPUs (AMD EPYC, Intel Xeon).", "the T-matrix, and the Boltzmann equation in phono3py, 3 runs: 147 to 236 s each on 16 vCPUs (AMD EPYC).", "the scattering's phase shifts, for any resonances, 3 runs: 84 to 97 s each on 16 vCPUs (AMD EPYC).", "HSE06 relaxation in VASP (80 atoms): 872 s on 16 vCPUs (AMD EPYC).", "HSE06 single point, with the orbitals' phases, in VASP (80 atoms): 628 s on 16 vCPUs (Intel Xeon).", "HSE06 force constants in VASP, 3 runs (80 atoms): 3,066 to 3,696 s each on 16 vCPUs (AMD EPYC, Intel Xeon).", "PBEsol relaxation in VASP (80 atoms): 164 s on 16 vCPUs (AMD EPYC).", "PBEsol force constants in VASP (80 atoms): 799 s on 16 vCPUs (AMD EPYC)."]}